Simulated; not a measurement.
{"material": "amorphous SiO₂/largely crystalline HfO₂ with an oxide layer of Pb", "family": "dipole layers between amorphous silica and largely crystalline hafnia", "design": {"dopant": "Pb", "codopant": null, "share": 50}, "added_cations_1e14_per_cm2": {"Pb": 7.26}, "method": "Learned potentials made this structure. NEP89 quenched the two films, and PET-MAD relaxed them, and then, with every mass set to 25 u, melted the middle of the stack at 5000 K, held it at 3200 K for 4.5 ps, cooled it to 1400 K in 9 ps and then to 100 K, and relaxed it. r²SCAN at 500 eV (PAW, Γ point, dipole correction) then relaxed it for up to 12 steps, towards 0.12 eV/Å. Atoms tagged 0 stayed where the potentials put them, and those tagged 2 moved as one body. The undoped stacks' and crystalline oxides' values were calculated beforehand in the DFT code, with the same PAW files. A threshold shift is the vacuum step of a blank, which is the same stack with a layer of HfO₂, less this stack's.", "check_against_measurements": "This method missed its check: for six elements, differences between mean shifts were 0.32 V off, where 0.25 was allowed and predicting no change gives 0.44. That supports a large change's direction, and not its size. The other quantities are unchecked. No measured shift was compared for Pb.", "limits": "There is no silicon channel, gate metal or fixed charge, and the layer was put at the interface by hand. The potentials have no explicit long-range electrostatics. PET-MAD's energies favour large dipoles more than r²SCAN's do, so it probably exaggerates differences between layers. The slab's free faces can set its gap. The melt's height is fixed by an assumed volume for each oxide, which the added thickness mostly repeats.", "note": "This is one small glass. Its step scatters from glass to glass by 0.6 to 1.2 V, depending on the layer, so only the mean of many is a prediction. A state's shares are as the DFT code divides it among the atoms, and another division would give other shares.", "zero_of_the_shifts": "The blank only adds HfO₂ to HfO₂, which should shift nothing, yet its vacuum step lies 0.26 ± 0.05 V from that of the stack with no layer, for an unknown cause. So the zero of these shifts is unsure by about that much, and those from the blank were mostly more negative than the measured ones.", "threshold_shift_of_all_cells_V": {"mean": -0.876, "standard_error": 0.071, "cells": 128, "mean_from_the_stack_with_no_layer": -0.611}, "r2SCAN": {"vacuum_step_hafnia_less_silica_eV": -0.751, "slab_gap_eV": 3.229, "highest_filled_state_shares": {"O": 0.84, "Si": 0.01, "Hf": 0.02, "Pb": 0.13}, "lowest_empty_state_shares": {"O": 0.39, "Si": 0.01, "Hf": 0.03, "Pb": 0.57}, "threshold_shift_V": -0.945, "largest_force_left_eV_per_angstrom": 0.228, "dopants": {"Pb": {"effective_coordination_number": 3.05, "oxygen_bond_angstrom": 2.3, "share_of_its_oxygens_on_Si": 0.19, "share_of_its_oxygens_on_Hf": 0.81}}, "Si_O_Si_bridges": 46, "oxygens_on_one_Si": 4, "O_O_bonds": 0}, "structure_from_the_learned_potentials": {"cell_angstrom": [10.5, 10.5, 30.0], "elements": "O O O O O Si Si O O O O O O O Si O O Si O O O Si Si Si Si O O Si O O O Si O Si O O O O O O O Si O O O Si O Si O O Si Si O O Si O Si O O Si Si O O O Si O Si O O Si O Si O O O O Hf Hf O Hf Hf O O O O O O O O Hf O O Hf Hf O Hf O Hf Hf O O O Hf O Hf Hf O Hf O Hf O O O O Hf O Hf Hf O Hf O Hf O Hf O O O O O O O O O O O O O O O Hf Hf Hf O O Pb Pb Pb O Pb O Pb O Pb O O O O Pb O Pb", "tags": "0001000011000001111000010111010011111001001001101011111011010011100111102112122122111112222121222111112112221121221212221112111222121122212121121111111111111111", "positions_angstrom": [[8.595, 2.858, 5.369], [7.49, 2.323, 7.68], [4.572, 2.184, 7.964], [4.38, 6.462, 12.503], [8.938, 7.068, 8.621], [7.246, 3.088, 6.27], [4.482, 1.883, 6.375], [7.182, 4.684, 6.553], [7.863, 3.032, 11.824], [4.823, 0.034, 9.571], [0.291, 10.341, 8.034], [3.583, 8.041, 5.917], [9.866, 8.601, 6.328], [5.073, 6.066, 6.482], [10.054, 2.414, 5.972], [9.88, 4.713, 11.84], [1.799, 5.706, 12.518], [4.784, 1.641, 9.471], [1.511, 3.446, 11.266], [5.875, 2.416, 5.69], [7.478, 7.368, 6.519], [3.532, 6.531, 6.521], [8.811, 2.454, 8.602], [4.466, 7.997, 12.02], [6.568, 6.095, 7.056], [8.861, 3.775, 9.518], [2.398, 9.921, 10.615], [3.147, 3.472, 11.008], [2.935, 6.519, 8.042], [3.443, 4.716, 9.997], [10.207, 0.818, 5.634], [3.209, 9.513, 6.505], [5.215, 4.481, 18.995], [9.856, 9.758, 12.087], [9.765, 0.772, 12.677], [2.322, 0.755, 12.948], [9.0, 1.16, 9.502], [2.65, 5.409, 5.708], [6.499, 6.269, 8.677], [6.028, 2.276, 10.276], [4.184, 0.282, 6.13], [2.167, 3.931, 6.249], [1.066, 5.685, 9.915], [8.343, 9.506, 8.146], [10.048, 2.59, 7.582], [7.667, 6.805, 9.659], [3.493, 2.077, 10.358], [9.527, 10.202, 9.044], [7.79, 5.694, 10.838], [0.786, 3.398, 5.545], [0.889, 4.981, 11.379], [2.196, 9.826, 12.246], [9.879, 9.53, 10.458], [4.226, 8.137, 10.407], [3.321, 5.366, 13.072], [2.064, 4.099, 7.883], [3.611, 9.453, 9.644], [3.329, 8.815, 12.827], [1.741, 9.798, 5.91], [8.532, 4.261, 11.015], [8.673, 8.107, 7.352], [3.147, 9.31, 8.107], [0.762, 9.115, 12.564], [5.889, 8.638, 12.476], [7.194, 9.154, 11.656], [3.262, 2.797, 5.844], [2.335, 5.307, 8.954], [7.261, 8.204, 10.35], [7.191, 0.238, 11.337], [6.716, 1.795, 11.697], [8.532, 8.915, 12.575], [0.245, 10.005, 6.444], [3.956, 2.734, 24.564], [4.805, 2.677, 20.818], [7.686, 1.068, 18.636], [1.514, 2.734, 24.625], [8.889, 1.154, 20.532], [2.664, 4.483, 24.199], [9.164, 7.983, 22.61], [9.328, 0.236, 17.259], [0.075, 6.232, 23.1], [9.205, 9.738, 24.56], [5.204, 6.178, 21.055], [2.971, 9.352, 19.838], [0.694, 10.012, 17.318], [5.227, 9.764, 20.959], [5.103, 0.896, 18.867], [9.204, 2.737, 24.563], [6.763, 2.735, 24.617], [2.663, 0.983, 24.198], [6.444, 0.985, 22.799], [8.496, 10.048, 15.544], [7.91, 4.484, 24.192], [3.924, 4.623, 20.497], [1.514, 9.731, 24.623], [0.077, 2.735, 23.094], [9.166, 0.991, 22.607], [1.1, 9.911, 19.257], [3.895, 0.808, 20.483], [7.959, 6.382, 19.975], [0.372, 7.925, 19.221], [1.592, 5.857, 17.347], [2.663, 7.982, 24.2], [6.059, 9.727, 16.96], [1.147, 5.996, 19.253], [5.325, 6.235, 23.09], [6.44, 4.485, 22.8], [7.91, 7.984, 24.192], [5.057, 6.032, 16.863], [6.305, 2.727, 18.895], [3.916, 0.985, 22.613], [10.182, 4.536, 18.824], [6.764, 6.236, 24.616], [3.957, 9.737, 24.57], [9.123, 8.083, 20.325], [3.915, 7.989, 22.613], [4.274, 7.935, 20.501], [7.913, 0.985, 24.19], [1.192, 0.984, 22.809], [0.079, 9.732, 23.094], [10.318, 6.118, 20.974], [8.941, 4.472, 20.438], [7.76, 6.487, 16.91], [5.326, 2.735, 23.091], [7.614, 2.818, 20.55], [8.455, 8.992, 18.425], [10.141, 2.808, 21.016], [1.19, 4.486, 22.813], [1.516, 6.232, 24.631], [3.959, 6.235, 24.567], [10.418, 9.79, 20.96], [6.764, 9.736, 24.618], [9.491, 2.033, 16.41], [2.938, 6.526, 20.014], [9.161, 4.491, 22.608], [3.912, 4.489, 22.61], [9.205, 6.234, 24.572], [7.863, 9.774, 20.697], [1.192, 7.979, 22.811], [6.636, 9.772, 18.998], [5.325, 9.736, 23.094], [6.528, 6.07, 18.395], [10.21, 1.031, 19.044], [6.441, 7.986, 22.801], [7.097, 8.296, 15.533], [4.545, 0.743, 16.552], [5.587, 4.45, 15.41], [6.014, 1.739, 13.11], [3.078, 6.976, 16.247], [2.21, 1.214, 19.614], [8.097, 1.508, 14.509], [7.649, 4.219, 18.373], [1.272, 2.74, 18.242], [3.763, 3.906, 12.444], [5.684, 7.9, 19.04], [5.726, 2.632, 16.848], [2.162, 4.156, 19.776], [9.246, 4.632, 16.756], [3.396, 5.25, 14.666], [0.833, 2.146, 13.476]]}, "structure_after_r2SCAN": {"cell_angstrom": [10.5, 10.5, 30.0], "elements": "O O O O O Si Si O O O O O O O Si O O Si O O O Si Si Si Si O O Si O O O Si O Si O O O O O O O Si O O O Si O Si O O Si Si O O Si O Si O O Si Si O O O Si O Si O O Si O Si O O O O Hf Hf O Hf Hf O O O O O O O O Hf O O Hf Hf O Hf O Hf Hf O O O Hf O Hf Hf O Hf O Hf O O O O Hf O Hf Hf O Hf O Hf O Hf O O O O O O O O O O O O O O O Hf Hf Hf O O Pb Pb Pb O Pb O Pb O Pb O O O O Pb O Pb", "tags": "0001000011000001111000010111010011111001001001101011111011010011100111102112122122111112222121222111112112221121221212221112111222121122212121121111111111111111", "positions_angstrom": [[8.595, 2.858, 5.369], [7.49, 2.323, 7.68], [4.572, 2.184, 7.964], [4.556, 6.239, 12.251], [8.938, 7.068, 8.621], [7.246, 3.088, 6.27], [4.482, 1.883, 6.375], [7.182, 4.684, 6.553], [7.817, 3.081, 11.857], [4.885, -0.011, 9.534], [0.291, 10.341, 8.034], [3.583, 8.041, 5.917], [9.866, 8.601, 6.328], [5.073, 6.066, 6.482], [10.054, 2.414, 5.972], [9.908, 4.725, 11.84], [1.917, 5.571, 12.514], [4.788, 1.597, 9.456], [1.484, 3.413, 11.105], [5.875, 2.416, 5.69], [7.478, 7.368, 6.519], [3.532, 6.531, 6.521], [8.811, 2.454, 8.602], [4.546, 7.81, 11.895], [6.568, 6.095, 7.056], [8.847, 3.764, 9.536], [2.516, 9.838, 10.698], [3.104, 3.385, 10.879], [2.935, 6.519, 8.042], [3.469, 4.658, 9.929], [10.207, 0.818, 5.634], [3.209, 9.513, 6.505], [5.86, 4.358, 18.449], [9.958, 9.665, 12.022], [9.978, 0.687, 12.563], [2.46, 0.364, 13.217], [8.989, 1.152, 9.502], [2.65, 5.409, 5.708], [6.499, 6.269, 8.677], [5.974, 2.272, 10.318], [4.184, 0.282, 6.13], [2.167, 3.931, 6.249], [1.104, 5.723, 9.941], [8.343, 9.506, 8.146], [10.048, 2.59, 7.582], [7.668, 6.818, 9.653], [3.431, 1.969, 10.262], [9.527, 10.202, 9.044], [7.824, 5.725, 10.843], [0.786, 3.398, 5.545], [0.931, 4.934, 11.373], [2.269, 9.574, 12.313], [9.933, 9.468, 10.399], [4.308, 8.059, 10.301], [3.482, 5.207, 12.934], [2.064, 4.099, 7.883], [3.666, 9.41, 9.635], [3.341, 8.433, 12.765], [1.741, 9.798, 5.91], [8.545, 4.274, 11.034], [8.673, 8.107, 7.352], [3.147, 9.31, 8.107], [0.795, 8.89, 12.49], [5.901, 8.571, 12.405], [7.189, 9.179, 11.611], [3.262, 2.797, 5.844], [2.335, 5.307, 8.954], [7.266, 8.246, 10.292], [7.148, 0.288, 11.454], [6.642, 1.858, 11.772], [8.558, 8.912, 12.477], [0.245, 10.005, 6.444], [4.582, 2.65, 24.024], [5.442, 2.612, 20.31], [8.386, 0.978, 18.032], [2.14, 2.649, 24.085], [9.562, 1.054, 19.969], [3.29, 4.398, 23.659], [9.79, 7.898, 22.07], [10.106, -0.16, 16.732], [0.701, 6.148, 22.56], [9.83, 9.654, 24.021], [5.842, 6.088, 20.504], [3.618, 9.291, 19.44], [1.464, 9.718, 16.852], [5.896, 9.684, 20.408], [5.789, 0.84, 18.336], [9.83, 2.653, 24.023], [7.388, 2.651, 24.078], [3.289, 0.898, 23.658], [7.07, 0.901, 22.26], [9.241, 9.555, 15.103], [8.536, 4.4, 23.652], [4.582, 4.525, 19.951], [2.14, 9.647, 24.083], [0.703, 2.65, 22.554], [9.792, 0.907, 22.067], [1.793, 9.82, 18.812], [4.578, 0.739, 19.942], [8.583, 6.304, 19.5], [1.025, 7.857, 18.82], [1.966, 5.878, 16.825], [3.289, 7.897, 23.66], [6.728, 9.727, 16.366], [1.779, 5.929, 18.79], [5.951, 6.151, 22.55], [7.065, 4.401, 22.261], [8.536, 7.9, 23.652], [5.759, 5.984, 16.374], [6.994, 2.627, 18.326], [4.542, 0.901, 22.073], [10.819, 4.465, 18.323], [7.389, 6.151, 24.076], [4.582, 9.653, 24.03], [9.736, 8.009, 19.816], [4.541, 7.904, 22.073], [4.955, 7.854, 19.954], [8.539, 0.901, 23.65], [1.818, 0.9, 22.269], [0.705, 9.648, 22.554], [10.958, 6.003, 20.453], [9.551, 4.375, 19.904], [8.472, 6.442, 16.492], [5.952, 2.65, 22.551], [8.258, 2.693, 20.01], [9.13, 8.873, 17.922], [10.794, 2.708, 20.442], [1.816, 4.401, 22.273], [2.142, 6.148, 24.091], [4.585, 6.151, 24.027], [11.035, 9.758, 20.442], [7.39, 9.651, 24.078], [10.285, 1.539, 15.583], [3.671, 6.457, 19.27], [9.787, 4.406, 22.068], [4.538, 4.404, 22.07], [9.83, 6.15, 24.032], [8.486, 9.716, 20.134], [1.818, 7.895, 22.272], [7.259, 9.743, 18.427], [5.951, 9.651, 22.555], [7.148, 5.96, 17.922], [10.883, 0.885, 18.445], [7.067, 7.902, 22.261], [7.622, 8.042, 15.071], [5.252, 0.77, 15.709], [6.123, 4.364, 14.846], [5.896, 1.847, 13.164], [3.669, 6.946, 15.928], [2.893, 1.146, 19.063], [8.444, 1.042, 14.352], [8.324, 4.165, 17.882], [1.886, 2.664, 17.77], [3.779, 3.722, 12.31], [6.354, 7.85, 18.482], [6.419, 2.602, 16.297], [2.797, 4.089, 19.265], [10.011, 4.84, 16.249], [3.763, 5.124, 14.505], [1.129, 1.987, 13.641]]}, "run_times": ["melt and quench of 2 cells with the learned potential PET-MAD, 64 runs (160 atoms): 1,930 to 5,071 s each on 4 vCPUs (AMD EPYC, Intel Xeon).", "r²SCAN relaxation, 128 runs (160 atoms): 90 to 915 s each on 16 vCPUs (AMD EPYC, Intel Xeon).", "HSE06 single point, 4 runs (160 atoms): 415 to 471 s each on 16 vCPUs (AMD EPYC)."]}